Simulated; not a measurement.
{"formula": "InGaF4", "space_group": "C2/m", "property": "relaxed structure and formation energy", "method": {"name": "r²SCAN", "program": "dft", "known_error": "On oxides and halides in our tests, it missed measured formation enthalpies by 0.07 eV per atom and volumes by 1% on average. Its competing phases and elements may have used any of our builds. Put on one zero, their energies agreed within 0.13 meV per atom in nine of ten, but about one magnetic run in fifty ended in another state."}, "notes": ["A learned potential took the relaxation's first steps, and DFT finished it. No distortion of lower symmetry was looked for, except any that an order of spins or orbitals brings, so the crystal may be unstable against one.", "The hull is built from a list of measured and predicted phases of these elements, in the same method. Most of those were relaxed by a learned potential and then loosely by DFT, which in a few left the potential's cell as it was.", "A label such as F1 counts that element's sites, in the structure's order.", "The formation energy is relative to tetragonal In, α-Ga and F₂ molecules.", "The gap of a halide in r²SCAN is typically 25 to 35% too narrow, by our tests."], "structure": {"cell": {"a": 7.504, "b": 7.32, "c": 7.323, "beta": 120.02}, "sites": [["In", "4i", 0.2559, 0, 0.4855], ["Ga", "4e", 0.25, 0.25, 0], ["F", "4g", 0, 0.1964, 0], ["F", "4i", 0.2615, 0, 0.9225], ["F", "8j", 0.1016, 0.3097, 0.7172]], "relaxed_in": "r²SCAN", "before_relaxation": {"source": "a calculated one from the Open Quantum Materials Database", "space_group": "C2/m", "cell": {"a": 7.312, "b": 7.198, "c": 7.144, "beta": 119.95}, "sites": [["In", "4i", 0.2392, 0, 0.4898], ["Ga", "4e", 0.25, 0.25, 0], ["F", "4g", 0, 0.176, 0], ["F", "4i", 0.2792, 0, 0.9139], ["F", "8j", 0.0915, 0.3093, 0.7096]]}}, "values": {"formation_energy_eV_per_atom": -2.55, "energy_above_hull_meV_per_atom": 11, "cohesive_energy_eV_per_atom": 4.01, "band_gap_eV": 2.87, "gap_is_direct": false, "least_direct_gap_eV": 2.99, "density_g_per_cm3": 4.97, "volume_Å3_per_atom": 14.51, "magnetic_order": "none", "dimensions_of_bonding": 3, "is_polar": false, "nearest_neighbours_Å": {"Ga–F": 1.85, "In–F": 2.62}, "neighbours": {"In": "4 F (2 at 2.62 and 2 at 2.67 Å) [InF₄, all to one side, with angles of 63, 64 and 95°; 3 more F at 3.18 to 3.25 Å]", "Ga": "6 F (2 at 1.85, 2 at 1.92 and 2 at 1.93 Å) [GaF₆ octahedron]", "F1": "2 Ga at 1.92 Å (156° apart)", "F2": "2 Ga at 1.93 Å (143° apart)", "F3": "1 Ga at 1.85 Å and 2 In at 2.62 and 2.67 Å"}, "shortest_distances_of_other_pairs_Å": {"In–In": 3.56, "Ga–Ga": 3.66, "In–Ga": 3.98}, "lowest_mixture_of_other_formulas": [{"formula": "GaF3", "space_group": "R-3c", "share_of_atoms": 0.444, "formation_energy_eV_per_atom": -2.903, "structure_is_from": "the Materials Project"}, {"formula": "InGaF6", "space_group": "R-3", "share_of_atoms": 0.444, "formation_energy_eV_per_atom": -2.859, "structure_is_from": "Alexandria"}, {"formula": "In", "share_of_atoms": 0.111}], "energy_above_that_mixture_meV_per_atom": 10}, "notes_on_the_results": {"notes": ["Through its 4 F, In shares a face with 1 In, and corners with 4 Ga. Through its 6 F, Ga shares corners with 4 In and 4 Ga (Ga–F–Ga 143 to 156°).", "The crystal lies 11 meV per atom above another structure of this formula, one from OQMD in space group C2/c. That structure has a formation energy of −2.561 eV per atom and 14.2 Å³ per atom, and is listed with 12 atoms in its primitive cell. On its own mesh of k-points, that structure's gap is 2.5 eV in r²SCAN.", "No moments survive from a start with parallel spins.", "The band gap is indirect, from a point near k = (0.06, 0, 0.26) to the zone-boundary point k = (0, 1, 0). The least direct gap lies at the zone-boundary point k = (0, 0, 0.5). Here k is in the reciprocal axes of the conventional cell."]}, "run_times": {"relaxation_and_ground_state": ["The learned potential PET-MAD, first guess at the structure, which DFT may not use (12 atoms): 19 s on 4 vCPUs (AMD EPYC).", "r²SCAN single point (12 atoms, 60 k-points, spin-polarised): 12 s on 4 vCPUs (AMD EPYC).", "r²SCAN relaxation (12 atoms, 60 k-points, 8 steps): 18 s on 4 vCPUs (AMD EPYC).", "r²SCAN relaxation (12 atoms, 200 k-points, 2 steps): 9 s on 16 vCPUs (AMD EPYC).", "r²SCAN single point with band energies, 2 runs (12 atoms, 60 k-points): 9 s (bands at 21 k-points) and 14 s (bands at 90 k-points) on 4 vCPUs (AMD EPYC).", "Together these used 7.2 vCPU-minutes."]}}